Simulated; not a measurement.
{"formula": "KInW2O8", "space_group": "P-3m1", "property": "electronic permittivity and Born charges", "method": {"name": "HSE06 perturbation theory, with the ions held, on the structure from r²SCAN", "program": "dft", "known_error": "In our tests of HSE06 on 19 crystals without moments, the electronic permittivity was typically 2% from the measured one, and at worst 35% too low."}, "notes": ["The indices and the reflectance, at normal incidence, hold well below the gap and above the vibrations, and the polarisability is by Clausius and Mossotti's relation. A single permittivity is a mean over directions, and the single index and the reflectance follow from the mean electronic permittivity. The principal indices are listed lowest first, and the birefringence is their spread.", "Tensors have x along a and y in the plane of a and b, and a Born tensor is that of the atom at its site's listed position, with a row for each direction of the field. An element's sites are numbered in the structure's order.", "The structure's stability wasn't tested in HSE06.", "The values leave out spin–orbit coupling.", "The remaining notes are on the crystal's structure and ground state.", "A real form can lie above another if it is made at high pressure or temperature. DFT can also misrank two forms, as r²SCAN puts rutile above anatase, and hcp Co above bcc.", "In a wide-gap oxide of Ti, V, Nb, Ta, Mo or W, the gap in r²SCAN is typically 0 to 15% below the measured edge of absorption, by our tests."], "caution": "The crystal's structure or ground state is in some doubt; see the notes after the results.", "structure": {"cell": {"a": 5.853, "c": 7.198}, "sites": [["K", "1a", 0, 0, 0], ["In", "1b", 0, 0, 0.5], ["W", "2d", "1/3", "2/3", 0.2409], ["O", "2d", "1/3", "2/3", 0.9996], ["O", "6i", 0.1659, 0.8341, 0.3187]], "relaxed_in": "r²SCAN", "starting_structure": "a measured one from the Crystallography Open Database"}, "values": {"electronic_permittivity": 2.74, "refractive_index": 1.66, "principal_refractive_indices": [1.634, 1.666, 1.666], "birefringence": 0.032, "reflectance_below_the_gap": 0.061, "electronic_polarisability_Å3_per_formula_unit": 18.7, "electronic_permittivity_tensor": [[2.78, 0, 0], [0, 2.78, 0], [0, 0, 2.67]], "born_charges_e": [{"site": "K", "mean": 1.22, "tensor": [[1.25, 0, 0], [0, 1.25, 0], [0, 0, 1.15]]}, {"site": "In", "mean": 4.36, "tensor": [[4.53, 0, 0], [0, 4.53, 0], [0, 0, 4.02]]}, {"site": "W", "mean": 3.9, "tensor": [[4.06, 0, 0], [0, 4.06, 0], [0, 0, 3.59]]}, {"site": "O1", "mean": -1.26, "tensor": [[-0.7, 0, 0], [0, -0.7, 0], [0, 0, -2.38]]}, {"site": "O2", "mean": -1.81, "tensor": [[-2.71, 1.09, 0.87], [1.09, -1.45, -0.5], [0.79, -0.46, -1.27]]}]}, "ground_state": {"method": "r²SCAN", "program": "dft", "energy_above_hull_meV_per_atom": 34, "magnetic_order": "none"}, "notes_on_the_results": {"notes": ["The remaining notes are on the crystal's structure and ground state.", "The crystal's relaxation began in space group P-3c1 with 24 atoms in the primitive cell, and ended within 0.03 Å of the higher symmetry of space group P-3m1.", "The crystal lies 34 meV per atom above another structure of this formula, one built by analogy in space group C2/c."]}, "run_times": {"this_property": ["HSE06 single point (12 atoms, 18 k-points): 8 s on 16 vCPUs (AMD EPYC).", "HSE06 DFPT permittivity and Born charges with their ground state (12 atoms, 18 k-points, further k-points of its own for the field's response): 31 s on 16 vCPUs (AMD EPYC).", "Together these used 10 vCPU-minutes."]}}